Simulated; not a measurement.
{"material": "amorphous Ta₆₅Al₂₇Hf₈ oxide", "nominal_atomic_percent": {"Al": 8.46, "Hf": 2.51, "O": 68.65, "Ta": 20.38}, "how_its_cells_were_made": "The learned potential PET-MAD-S 1.6 cooled 6 melts of about 100 atoms (starting temperature 3900 to 4400 K) at 87 to 96 K/ps, with its pressure corrected to DFT's, to 45% of their starting temperature, and then to 300 K in a few ps. VASP, in r²SCAN+rVV10 without spin, then relaxed each glass's atoms and volume at 0 K. Springs kept the hot anions from pairing. So fast a quench leaves more disorder than a real glass has, and the composition may really crystallise or unmix.", "cell": "Number 5 of 6. One cell's values scatter about the glass's.", "atoms_in_the_cell": {"Al": 8, "Hf": 3, "O": 68, "Ta": 20}, "structure": {"method": "A learned potential's quench, last relaxed in r²SCAN+rVV10 by our DFT code.", "cubic_cell_side_angstrom": 10.928, "positions_angstrom": {"Al": [[7.41, 1.64, 2.4], [2.88, 4.09, 5.72], [9.39, 2.81, 4.6], [10.68, 7.95, 6.23], [4.61, 9.13, 6.72], [0.2, 2.03, 6.85], [8.83, 4.27, 7.06], [1.15, 10.53, 4.88]], "Hf": [[3.32, 1.13, 6.76], [0.66, 1.89, 2.4], [4.41, 2.72, 9.93]], "O": [[10.18, 9.11, 1.96], [2.84, 1.54, 8.73], [3.82, 10.03, 2.04], [7.5, 0.33, 8.4], [5.39, 0.93, 10.06], [4.6, 7.39, 2.35], [9.11, 5.41, 2.75], [3.56, 4.39, 9.0], [0.25, 0.19, 3.46], [2.59, 2.13, 2.67], [6.94, 6.46, 4.8], [1.93, 4.74, 4.41], [0.18, 1.62, 8.65], [5.07, 10.88, 6.36], [2.34, 5.58, 6.86], [4.07, 4.72, 3.15], [10.48, 3.72, 7.37], [4.64, 8.11, 5.25], [6.05, 3.78, 4.36], [8.43, 0.28, 2.9], [5.89, 5.87, 8.14], [5.47, 6.01, 10.8], [7.62, 1.65, 0.64], [3.08, 1.15, 0.17], [10.92, 6.16, 8.01], [4.45, 3.45, 0.99], [2.32, 7.57, 3.55], [8.16, 4.62, 0.18], [6.46, 8.97, 6.73], [4.82, 2.31, 7.58], [2.79, 10.02, 4.56], [1.22, 8.18, 0.32], [1.14, 4.51, 9.93], [4.02, 7.84, 7.83], [8.22, 2.95, 3.25], [2.91, 5.81, 0.87], [8.81, 4.38, 5.3], [8.11, 10.06, 5.31], [10.63, 3.14, 1.07], [3.18, 10.04, 7.48], [1.11, 8.38, 7.29], [4.49, 4.74, 6.33], [10.27, 6.15, 10.71], [7.22, 3.61, 7.2], [1.23, 10.17, 9.47], [1.85, 3.1, 6.85], [9.14, 7.86, 7.09], [5.67, 1.6, 2.64], [3.82, 2.55, 5.1], [6.5, 5.26, 2.23], [6.15, 3.58, 9.7], [10.26, 8.53, 9.61], [5.9, 9.36, 3.62], [10.87, 6.71, 4.99], [9.65, 1.72, 5.93], [8.45, 8.27, 3.7], [0.57, 5.76, 1.87], [6.25, 9.98, 0.42], [8.55, 5.27, 8.48], [3.62, 9.34, 10.14], [2.39, 6.79, 9.25], [6.8, 1.59, 5.6], [10.93, 2.95, 3.83], [7.71, 7.2, 9.79], [0.48, 0.47, 0.64], [9.0, 10.36, 10.71], [1.34, 0.76, 6.17], [10.74, 9.37, 5.13]], "Ta": [[6.9, 5.31, 9.74], [4.29, 2.86, 2.91], [4.36, 10.56, 0.32], [4.71, 5.7, 1.6], [1.4, 1.03, 9.86], [5.8, 3.17, 6.19], [3.93, 8.81, 3.56], [7.5, 4.95, 3.77], [1.39, 6.31, 10.92], [7.32, 0.27, 10.4], [6.87, 8.38, 4.86], [10.7, 9.58, 0.23], [1.12, 6.18, 3.68], [4.06, 5.85, 7.94], [9.75, 4.8, 1.09], [9.3, 7.11, 8.83], [2.34, 8.7, 8.6], [7.02, 0.04, 6.6], [9.46, 9.87, 3.62], [1.09, 4.69, 8.07]]}}, "density": {"method": "The volume that VASP's r²SCAN+rVV10 gave after the learned potential's quench.", "known_error": "It was 4% from the measured density (root mean square) in 45 oxide glasses and dense films.", "g_per_cm3": 6.94}, "thermal_conductivity": {"method": "Calculated by the harmonic theory of Allen and Feldman, in r²SCAN+rVV10 without spin, by our plane-wave PAW DFT code. That relaxed the cell's atoms again at its volume, to 0.003 eV/Å, and found its force constants by perturbation theory, at 500 eV and Γ. They were interpolated to 4×4×4 wavevectors, with the long-ranged forces of the Born charges. A mode's diffusivity sums its couplings to the others by the heat flux, and we gave that sum's delta function a Gaussian's standard deviation of 1.2 meV, which is four spacings of the lower half of the modes. The modes have Bose–Einstein statistics, and the structure is frozen at every temperature. Anharmonicity, the long free paths of sound waves, any electrons' heat and a film's interfaces are left out.", "known_error": "It usually reads low, and it failed its check on films. For about 55 bulk oxide glasses at room temperature, it gave a median 0.8 of the measured value, and 0.65 to 1.1 for eight in ten. About a quarter of those were measured as diffusivities, which we multiplied by our own heat capacities. For 19 oxide and nitride films the median was 0.8 too, but that range was 0.5 to 1.6, and it predicted the changes between one laboratory's films no better than assuming none. In–Zn and In–Ga–Zn oxides read 0.45 to 0.75, and no oxide of Hf or Zr could be checked. Other temperatures are nearly unchecked, and the cold values can be much lower still, as Si₃N₄'s was at 100 K.", "at_300_k_w_per_m_k": 0.706, "along_x_y_and_z_at_300_k_w_per_m_k": [0.766, 0.662, 0.69], "by_temperature_w_per_m_k": {"100 K": 0.356, "150 K": 0.485, "200 K": 0.58, "250 K": 0.651, "300 K": 0.706, "400 K": 0.779, "500 K": 0.822, "600 K": 0.85}}, "dielectric_response": {"method": "Perturbation theory in r²SCAN+rVV10 by our DFT code, on a shifted 2×2×2 mesh, with the ions' part from the harmonic modes at Γ. One soft mode can dominate that part in a cell.", "known_error": "These weren't themselves checked against measurements. In 356 oxide cells both constants were a median 2% above those of a method in VASP, whose static constant erred by about 25% against measured oxides. That one was 1.6 to 1.8 times too high for five of nine films with much La or Zr, and only 0.4 to 0.6 of the four highest measured constants, those of Nb₂O₅, SrTa₂O₆, LaLuO₃ and a bismuth borate.", "electronic_dielectric_constant": 3.97, "static_dielectric_constant": 17.6, "mean_born_charges_e": {"Al": 3.12, "Hf": 5.23, "O": -2.33, "Ta": 5.89}}, "run_times": ["r²SCAN+rVV10 relaxation, perturbation theory with a field and Allen–Feldman sums in our DFT code (99 atoms): 656 s on 16 vCPUs (AMD EPYC)."]}